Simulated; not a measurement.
{"step": "Rh(CH2CHCH2)(CO)2* → Rh(CH2CHCH2)(CO)* + CO*", "covered_by": "C2H5*, 4 in the cell, or 4.0 a nm²", "face": "RhAl(110)", "about": "Part of a network of reactions for the thermal atomic layer deposition of RhAl on itself. The slab was cut from the crystal at rev-vdW-DF2's lattice (a = 2.990 Å), and is 6.4 Å thick, with its lowest 50% of atoms held and Al and Rh outermost. In rev-vdW-DF2 it had the lowest surface energy of 8 endings of 5 low-index faces that aren't polar, each in its smallest cell, at chemical potentials midway between those of the film's equilibria with its two neighbouring solids. In rev-vdW-DF2's tests of this slab with Cl, CO and an adatom, a finer k-mesh than the energies' moved an energy of adsorption by up to 0.04 eV (2.3%), a wider cell (where the site was the same) by 0.009 eV (0.5%), and more held layers by 0.06 eV (3.7%), where the percentages are of those energies' mean size.", "method": "Plane-wave PAW DFT in our DFT code. rev-vdW-DF2 made the structures and vibrations, from starts that learned potentials proposed, and r²SCAN+rVV10, optB88-vdW and RPBE are single points on those structures. optB88-vdW is close kin to rev-vdW-DF2, so their agreement shows little. RPBE has no dispersion, so it binds large fragments too weakly, to the slab and to each other. A star marks what is adsorbed. Energies are electronic, with no zero-point energy unless they say so. PET-MAD ran with D3 dispersion. The slab is Al32Rh32, with its lowest 32 atoms held, in a cell of 1.01 nm² by 25 Å, with a dipole correction. Its k-mesh is 2×2 shifted for structures and 3×3 for energies, which are extrapolated from a Gaussian smearing of 0.2 eV. Each energy had a search for lower electronic states. rev-vdW-DF2's also tested for a magnet, and the other methods have spin only where it found one. In a bond or a structure the slab's atoms are marked (s) and the layer's (l), and z is from the slab's highest atom under the layer alone. Atoms count as bonded within 1.22 times the sum of their covalent radii plus 0.1 Å, and hollows of different stacking aren't told apart. Wavenumbers are with the slab held still, so by the reduced mass the stretch of a bond to one of its atoms is too low, by up to about half where that atom is much the lighter. The layer is held still too, so the stretch of a heavy atom's bond to one of its light atoms can be several times too low. The layer's copies are spectators, and whatever the equation names is added to them. Every structure has that same count, which stay whole on the slab but are arranged anew, and its energy is taken against the layer alone, as its own search arranged it, which needn't be the lowest way. What is added can squeeze the spectators into the rest of a small cell, which can cost more than on a wide face at this coverage. Only a metal atom that is added, bare or in a complex, may bond to spectators, and not if one of its ligands is their like. Any other bond to one counts as another species, and so as another step. Whether such a layer would form, or last at a process's temperature, isn't tested here. Each reactant and product is at its lowest found, in a cell of its own with the whole layer. But Rh(CH2CHCH2)(CO)2* was sought by landing the free molecule, so a lower form may lie behind a barrier. A path may pass through such a form, and the values still count from the given one.", "the_layer_alone_in_rev-vdW-DF2": {"copies_by_their_bonds": {"C to 1 Rh": 4}}, "search": "The learned potential PET-MAD began 18 scans and 40 guesses with the bonds half made, tried tops in 64 further arrangements of the spectators, and refined the lowest. DFT tried 3 of its lowest paths, and a lower one may exist. Moves between sites, of the spectators too, are taken to be faster than the step.", "known_errors": ["Against 15 barriers of small molecules on Ru, Rh, Ir and NiAl, derived from measurements (three are those of functionals that match molecular beams, one of them RPBE), the mean absolute error was 0.41 eV (46% of the mean size) in rev-vdW-DF2, 0.50 (55%) in r²SCAN+rVV10, 0.35 (39%) in optB88-vdW and 0.16 (18%) in RPBE. On average rev-vdW-DF2 put the 7 from the gas 0.56 eV (77%) too low, the 5 splittings on the surface 0.29 eV (31%) too low and the 3 recombinations 0.28 eV (22%) too high. In rev-vdW-DF2, 29 differences between them of over 0.2 eV (0.87 on average) were 58% off, and 86% had the right sign. So rev-vdW-DF2 missed our pass mark (0.2 eV and 25%, with differences under 50% off and 85% right in sign). RPBE met it. Trends between faces are barely tested. No measured case had a halogen, a precursor or a large ligand, or was on Mo or a silicide.", "In all 26 whole reactions that were checked against tabulated enthalpies (of metal halides, carbonyls and RuO₄), all four methods put the way from the gaseous precursor to the film too far uphill, by a mean 1.6 to 1.9 eV a molecule (47% to 57% of the mean size). Their spread doesn't show this error, and how it's shared among the steps is unknown.", "That check is of clean faces. Among spectators only two values were checked, water's binding among O on Ru and CO's barrier to burning among O on Rh (with 0.44 of a layer, against the measured 0.5), and the mean absolute error was 0.18 eV (20% of the mean size) in rev-vdW-DF2, 0.33 (37%) in r²SCAN+rVV10, 0.18 (21%) in optB88-vdW and 0.27 (30%) in RPBE. These are too few for a pass.", "A lower arrangement may exist. A fragment that is no step's reactant has seldom had such a start.", "Of 161 random states and tops on covered faces, a search twice as long from another seed found one lower by over 0.1 eV for 29 (18%), by 1.12 eV at most, and only a higher one for 25. It found one for 1 of the 2 that had none.", "In 14 random cases with no spin in the narrower cells, VASP's r²SCAN+rVV10 gave the saddles' heights over their two ends within 0.008 eV of this program's on average (1.0% of their mean size), and 0.04 eV at worst."], "outcome": "The top is a saddle that was converged on DFT's forces, with a negative curvature along its mode. DFT relaxations from its two sides gave the structures before and after it. Those could stop at 0.05 eV/Å, so either may be a shelf and no true minimum.", "top_above_the_reactants_eV": {"covered": {"rev-vdW-DF2": 0.12, "r²SCAN+rVV10": 0.22, "optB88-vdW": 0.13, "RPBE": 0.12, "range": "0.10 eV, 68% of their mean size (0.10 eV without RPBE)"}, "clean": {"rev-vdW-DF2": 0.28, "r²SCAN+rVV10": 0.27, "optB88-vdW": 0.26, "RPBE": 0.2}}, "top_above_the_free_molecule_eV": {"covered": {"rev-vdW-DF2": -2.15, "r²SCAN+rVV10": -2.55, "optB88-vdW": -2.14, "RPBE": 0.31, "range": "2.86 eV, 160% of their mean size (0.41 eV without RPBE)", "signs": "differ, but only by RPBE's"}, "clean": {"rev-vdW-DF2": -2.67, "r²SCAN+rVV10": -3.05, "optB88-vdW": -2.63, "RPBE": -1.27}}, "rise_of_the_top_from_the_clean_face_eV": {"rev-vdW-DF2": 0.53, "r²SCAN+rVV10": 0.5, "optB88-vdW": 0.49, "RPBE": 1.58, "range": "1.09 eV, 141% of their mean size (0.04 eV without RPBE)", "signs": "agree"}, "entrance": "PET-MAD pressed the molecule through the layer onto the slab and lifted it off in several ways, and DFT relaxed only the highest point of the lowest one or two, with the height of its centre held and springs that keep its bonds from stretching far, which can raise it. A point whose layer then moved by over 0.8 Å is passed over, so the easiest way in may be lower. It lay 5.6 Å from the slab, and at 0.05 eV against the free molecule in rev-vdW-DF2. So no clear barrier over the gas was seen, but the potential may hide one further in. The layer moved by up to 0.8 Å in that relaxation, so a point further in may lie higher.", "rates": {"about": "By transition-state theory, at kT/h over the highest in free energy of the top and the two sides, with no tunnelling, diffusion or count of equivalent paths. Where two fragments meet, a constant is per site, and is to be multiplied by both coverages. The adsorbate's atoms vibrate harmonically on a rigid slab, with imaginary modes and those under 50 cm⁻¹ raised to that, which understates the entropy of what is loosely bound. They leave out the layer's own vibrations and the entropy of its arrangements. The products apart have no energy here, so no rise to them is counted.", "°C": [200, 300, 400], "forward": {"rev-vdW-DF2_zero_point_change_to_the_top_eV": -0.01, "rev-vdW-DF2_prefactor_over_the_top_at_300_°C_per_s": "6.3e+12", "log10_rate_constant_per_s": {"rev-vdW-DF2": [11.6, 11.8, 12.0], "r²SCAN+rVV10": [10.6, 11.0, 11.3], "optB88-vdW": [11.5, 11.7, 11.9], "RPBE": [11.6, 11.8, 12.0], "range": [1.0, 0.8, 0.7], "range_without_RPBE": [1.0, 0.8, 0.7]}}, "from_the_gas": {"about": "Of an ideal gas that is trapped at every collision, and then either leaves or takes this step, on 15 sites a nm². It assumes a free way to where the path begins, which may be a ready hole in the layer, so the real chance may be orders of magnitude lower.", "collisions_per_site_and_s_at_10_Pa": [5700.0, 5200.0, 4800.0], "log10_chance_per_collision_if_the_way_in_is_free": {"rev-vdW-DF2": [0.0, 0.0, 0.0], "r²SCAN+rVV10": [0.0, 0.0, 0.0], "optB88-vdW": [0.0, 0.0, 0.0], "RPBE": [-11.0, -10.2, -9.7], "range": [11.0, 10.2, 9.7], "range_without_RPBE": [0.0, 0.0, 0.0]}}}, "in_rev-vdW-DF2": {"apart": {"Rh(CH2CHCH2)(CO)2*": "Rh to 1 Al and 2 Rh; C to 1 Rh (×2)"}, "along_the_path": {"before": {"eV_against_the_top_on_the_structures_mesh": -0.04, "parting_Rh1–C12_Å": 2.12, "bonded": "Rh to 2 Al and 2 Rh; C to 1 Rh (×2)"}, "top": {"eV_against_the_top_on_the_structures_mesh": 0.0, "parting_Rh1–C12_Å": 2.48, "bonded": "Rh to 2 Al and 2 Rh; C to 1 Rh (×2)"}, "after": {"eV_against_the_top_on_the_structures_mesh": -0.08, "parting_Rh1–C12_Å": 3.12, "bonded": "Rh to 2 Al and 1 Rh; C to 1 Rh (×2)"}}, "at_the_top": {"bonds_to_the_slab_Å": {"Rh1–Al(s)": [2.43, 2.77], "Rh1–Rh(s)": [2.8, 2.97], "C10–Rh(s)": [2.02], "C12–Rh(s)": [1.91]}, "own_bonds_Å": {"Rh1–C2": 2.22, "Rh1–C5": 2.17, "C2–C5": 1.42, "Rh1–C7": 2.28, "C5–C7": 1.41, "Rh1–C10": 2.01, "C10–O11": 1.19, "Rh1–C12": 2.48, "C12–O13": 1.17}, "bader_charge_e": -0.85, "bader_charges_e": {"Rh1": -0.22, "C2": -0.09, "C5": -0.05, "C7": -0.1, "C10": 0.8, "O11": -1.14, "C12": 0.82, "O13": -1.14}, "work_function_eV": {"the_layer_alone": 4.43, "with_it": 4.39}, "wavenumbers_cm-1": "88i 80 86 93 95 112 155 176 208 249 283 302 323 383 394 407 445 457 487 520 729 761 897 912 945 986 1005 1208 1215 1385 1456 1485 1757 1842 3045 3069 3089 3139 3163", "to_the_nearest_spectators_Å": ["H3–H(l) 2.07", "O11–H(l) 2.39", "Rh1–H(l) 2.78"], "structure_Å": "Rh1 0.00 0.00 1.99; C2 -0.36 -1.55 3.54; H3 -1.14 -2.27 3.32; H4 0.61 -1.96 3.80; C5 -0.76 -0.26 4.00; H6 -1.82 -0.03 4.09; C7 0.19 0.77 4.12; H8 1.24 0.55 4.33; H9 -0.16 1.78 4.35; C10 1.87 -0.76 2.05; O11 2.60 -1.02 2.94; C12 -1.91 1.58 1.97; O13 -2.44 1.91 2.96; Al(s) 1.00 1.69 0.03; Al(s) -0.82 -0.88 -0.13; Rh(s) -1.61 1.62 0.08; Rh(s) 1.84 -0.78 0.03; H(l) -2.57 -3.66 2.75; H(l) 4.25 -2.70 2.49; H(l) 2.13 1.75 2.33"}}, "notes": ["In RPBE the reactant lies above the free molecule at this structure, so barriers and rates from that state mean little there."], "run_times": ["a search for a fragment's layers with the learned potential PET-MAD (148 atoms): 6,263 s on 16 vCPUs (AMD EPYC).", "anneals by molecular dynamics, and relaxations with a learned potential, and not DFT (92 atoms): 161 s on one shared H100.", "relaxations with a learned potential, and not DFT (92 atoms): 2 s on one shared H100.", "rev-vdW-DF2 relaxation of a slab in our DFT code, 4 runs (92 atoms): 83 to 203 s each on 16 vCPUs (AMD EPYC).", "rev-vdW-DF2 single point on a slab in our DFT code, with a search for lower electronic states, 3 runs (92 to 105 atoms): 28 to 283 s each on 16 vCPUs (Intel Xeon).", "a search for a fragment's poses with the learned potential PET-MAD (77 atoms): 790 s on 16 vCPUs (AMD EPYC).", "a search for a step's saddles with the learned potential PET-MAD, 2 runs (77 to 105 atoms): 437 to 1,167 s each on 16 vCPUs (AMD EPYC).", "a search for a fragment's poses among spectators with the learned potential PET-MAD (105 atoms): 1,103 s on 16 vCPUs (Intel Xeon).", "rev-vdW-DF2 search for a saddle and its ends in our DFT code, with the learned potential PET-MAD choosing the steps (105 atoms): 523 s on 16 vCPUs (AMD EPYC).", "r²SCAN+rVV10 single point on a slab in our DFT code, with a search for lower electronic states, 2 runs (92 to 105 atoms): 132 to 141 s each on 16 vCPUs (AMD EPYC).", "optB88-vdW single point on a slab in our DFT code, with a search for lower electronic states, 2 runs (92 to 105 atoms): 42 to 48 s each on 16 vCPUs (AMD EPYC, Intel Xeon).", "RPBE single point on a slab in our DFT code, with a search for lower electronic states, 2 runs (92 to 105 atoms): 29 to 42 s each on 16 vCPUs (AMD EPYC).", "rev-vdW-DF2 force constants of an adsorbate by finite differences in our DFT code, 3 runs (105 atoms): 437 to 519 s each on 16 vCPUs (Intel Xeon)."]}